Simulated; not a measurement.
{"formula": "Sc2Pt4AlSi3", "space_group": "P-4m2", "property": "electric field gradients and quadrupole couplings", "method": {"name": "r²SCAN", "program": "dft", "known_error": "These runs use's own PAW data, which differ from the ground state's."}, "notes": ["The gradients are for atoms at rest. Vzz is the tensor's principal value of largest size. A coupling is the size of eQVzz/h, for the isotope's tabulated quadrupole moment Q (Stone, IAEA, INDC(NDS)-0833, 2021). A site's number counts its element's sites in the structure's order.", "Spin–orbit coupling is left out, which can move the gradients at and beside Pt. In our tests it moved some heavy elements' by next to nothing, and Bi's in Bi₂Se₃ by over half."], "caution": "Some of these results are doubtful; see the notes after them.", "values": {"sites": {"Sc": {"Vzz_1e21_V_per_m2": 2.66, "asymmetry": 0.35, "isotope": "45Sc", "quadrupole_coupling_size_MHz": 14.1, "highest_NQR_line_MHz": 2.99}, "Pt1": {"Vzz_1e21_V_per_m2": -6.24, "asymmetry": 0.0, "Vzz_axis": "along c"}, "Pt2": {"Vzz_1e21_V_per_m2": -6.73, "asymmetry": 0.0, "Vzz_axis": "along c"}, "Pt3": {"Vzz_1e21_V_per_m2": -8.47, "asymmetry": 0.88, "Vzz_axis": "along c (towards a neighbouring Si)"}, "Al": {"Vzz_1e21_V_per_m2": -1.13, "asymmetry": 0.0, "isotope": "27Al", "quadrupole_coupling_size_MHz": 4.01, "highest_NQR_line_MHz": 1.2}, "Si1": {"Vzz_1e21_V_per_m2": 0.15, "asymmetry": 0.0}, "Si2": {"Vzz_1e21_V_per_m2": -2.28, "asymmetry": 0.02}}}, "structure": {"cell": {"a": 3.931, "c": 10.585}, "sites": [["Sc", "2g", 0, 0.5, 0.2411], ["Pt", "1a", 0, 0, 0], ["Pt", "1b", 0.5, 0.5, 0], ["Pt", "2g", 0, 0.5, 0.6421], ["Al", "1c", 0.5, 0.5, 0.5], ["Si", "1d", 0, 0, 0.5], ["Si", "2g", 0, 0.5, 0.8599]], "relaxed_in": "r²SCAN", "starting_structure": "a calculated one from the Alexandria database"}, "ground_state": {"method": "r²SCAN", "program": "dft", "energy_above_hull_meV_per_atom": 67, "magnetic_order": "none"}, "notes_on_the_results": {"notes": ["By Löwdin's projections in the DFT code, Pt1's d orbitals hold 8.96 electrons, and dxy + dx²−y² − (dxz + dyz)/2 − dz² is −0.04, with z along the axis of Vzz; Pt2's d orbitals hold 8.95 electrons, and dxy + dx²−y² − (dxz + dyz)/2 − dz² is −0.05, with z along the axis of Vzz; Pt3's d orbitals hold 9.01 electrons, and dxy + dx²−y² − (dxz + dyz)/2 − dz² is +0.08, with z along the axis of Vzz. These counts move charge from anions to cations, so they compare only between sites with like neighbours, and to about 0.03 electron. A positive imbalance makes Vzz more positive, but uneven p orbitals, which aren't counted, often outweigh it.", "The gradient at Pt1, Pt2 and Pt3 is what is left of large parts that cancel.", "At Sc, Al, Si1 and Si2, a coarser mesh of k-points may change the gradient by up to a quarter, or by 0.04 × 10²¹ V/m² where it is small.", "We haven't compared a gradient at Pt1, Pt2 and Pt3 with measurement, so the known error doesn't cover it.", "Where the asymmetry is near 1, Vzz's sign and axis say little."]}, "run_times": {"this_property": ["r²SCAN single point with electric field gradients (10 atoms, 2,420 k-points): 71 s on 4 vCPUs (Intel Xeon).", "r²SCAN single point with electric field gradients on a coarser k-mesh as a check (10 atoms, 1,152 k-points): 74 s on 4 vCPUs (Intel Xeon).", "r²SCAN single point (10 atoms, 588 k-points): 26 s on 4 vCPUs (Intel Xeon).", "Together these used 11 vCPU-minutes."]}}